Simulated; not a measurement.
{"material": "amorphous Sb₂₈As₁₄Ge₅Se₅₃", "family": "selector and phase-change alloys", "design": {"base": "Se", "second": "Sb", "second_percent": 28, "third": "As", "third_percent": 14, "fourth": "Ge", "fourth_percent": 5}, "nominal_atomic_percent": {"As": 14.0, "Ge": 5.0, "Sb": 28.0, "Se": 53.0}, "method": "One cell of this glass, which learned potentials quenched from the melt and DFT then relaxed. One cell's values scatter about the glass's. The melts were cooled under a load, which was chosen to bring six trial glasses near their measured densities. So fast a quench leaves more disorder than a real glass has, and the composition may really crystallise or unmix. VASP then calculated the cells in r²SCAN+rVV10 at one k-point, without spin. A cell counts as relaxed if no force is over 0.15 eV/Å. A learned potential proposes how the ions follow a strain or a field, and directions in which it slides are pinned. That can leave one cell's modulus a fifth too high. The moduli are Voigt's averages, an upper bound. Neighbours are counted within 0.4 Å of the sum of their covalent radii but not across four-membered rings, and their means are over the atoms. The mean bond length averages each kind of bond's median. The formation energy is from the elements' crystals and molecules, whose runs had their own cutoff and k-meshes, with no correction. The electrons' responses are plain r²SCAN's. The spectrum is of independent electrons on a finer mesh, with the empty bands raised by HSE06's shift. Tauc's line is fitted where α is 100,000 to 400,000 per cm. The index is at 1550 nm, from that spectrum alone. The index leaves out the defects' absorption, below the Tauc gap or under 0.25 eV in r²SCAN. A nearly gapless cell's index can be a fifth from the others'.", "check_against_measurements": {"summary": "Against measurements on chalcogenide films and glasses, this method's mean error, and its root-mean-square error in a change, were: density 3% low and 4% (32 cases, and 1 with no value); Young's modulus 14% low and 20% (32 cases); index 7% high and 11% (18 cases); dielectric constant κ 4% high and 24% (8 cases, and 2 with no value); Tauc gap 22% low and 29% (27 cases). Over amorphous materials of all sorts, they were 1% high and 2% for 50 bond lengths, and 1% high and 13% for 53 coordination numbers. Between like materials the Tauc gap did no better than predicting no change. There were too few cases to judge dielectric constant κ. No formation energy or thermal conductivity was compared.", "properties": {"density": {"bar": "met", "least_change_taken_as_resolved": "10%"}, "Young's modulus": {"bar": "missed, with an error in a change of 20%, against a bar of 13% and 44% for predicting no change", "least_change_taken_as_resolved": "22%"}, "refractive index": {"bar": "missed, with an error in a change of 11%, against a bar of 3.5% and 22% for predicting no change", "least_change_taken_as_resolved": "13%"}, "mean bond length": {"bar": "missed, with an error in a change of 2.7% among films, against a bar of 2% and 22% for predicting no change", "least_change_taken_as_resolved": "4%"}, "mean coordination number": {"bar": "missed, with an error in a change of 13% (15% among films), against a bar of 10% and 69% for predicting no change", "least_change_taken_as_resolved": "17%"}}, "failed": {"Tauc gap, between like materials": "an error in a change of 29%, against a bar of 9% and 24% for predicting no change"}}, "atoms_in_the_cell": {"As": 14, "Ge": 5, "Sb": 28, "Se": 53}, "density_g_per_cm3": 5.038, "youngs_modulus_gpa": 19.425, "mean_coordination": 2.52, "mean_bond_length_angstrom": 2.567, "formation_energy_ev_per_atom": -0.136, "static_dielectric_constant": 17.733, "refractive_index": 3.205, "tauc_gap_ev": 1.314, "bulk_modulus_gpa": 16.981, "shear_modulus_gpa": 7.418, "electronic_dielectric_constant": 9.663, "hse06_gap_between_levels_at_gamma_ev": 1.549, "failures": [], "structure_from_the_learned_potential": {"cubic_cell_side_angstrom": 14.338, "positions_angstrom": {"As": [[2.583, 3.383, 9.152], [10.672, 14.124, 11.198], [12.721, 13.227, 12.299], [1.392, 7.376, 11.415], [14.076, 9.758, 10.252], [7.234, 13.339, 11.198], [0.683, 10.824, 12.265], [13.287, 7.726, 11.395], [0.238, 7.084, 4.571], [13.921, 8.799, 2.927], [1.133, 10.182, 6.405], [12.234, 10.014, 4.274], [9.164, 12.919, 12.671], [8.901, 12.642, 8.053]], "Ge": [[7.469, 5.533, 7.161], [7.34, 2.283, 13.002], [10.986, 1.508, 12.897], [10.066, 10.165, 1.312], [1.701, 11.947, 2.858]], "Sb": [[3.765, 12.615, 6.768], [1.857, 4.898, 12.22], [7.366, 7.384, 14.023], [9.457, 2.167, 7.571], [10.516, 3.757, 4.061], [3.785, 9.453, 5.802], [13.791, 2.477, 5.622], [12.014, 7.3, 1.942], [6.737, 1.906, 4.379], [13.715, 5.395, 7.791], [12.411, 12.49, 3.159], [5.68, 13.162, 13.448], [6.49, 6.285, 3.483], [11.125, 4.629, 0.175], [3.543, 6.262, 7.536], [3.199, 10.835, 11.303], [8.251, 12.635, 4.099], [9.448, 10.304, 11.918], [12.847, 0.073, 8.581], [2.426, 1.431, 3.491], [11.664, 9.836, 7.742], [1.463, 8.677, 13.759], [0.473, 4.921, 2.898], [3.818, 3.892, 0.894], [5.157, 10.678, 1.989], [8.574, 5.156, 10.843], [7.487, 10.3, 8.242], [5.294, 1.05, 8.55]], "Se": [[1.787, 2.34, 1.105], [11.722, 3.634, 12.181], [8.591, 6.616, 1.778], [10.317, 1.394, 5.18], [9.489, 8.624, 8.375], [5.391, 1.364, 13.952], [13.493, 5.897, 0.269], [11.688, 2.43, 8.856], [14.222, 12.072, 1.335], [3.468, 13.417, 2.471], [0.505, 3.638, 10.373], [1.631, 3.877, 5.207], [3.638, 6.983, 4.994], [10.067, 9.251, 3.518], [10.653, 11.923, 6.564], [11.888, 2.855, 2.007], [3.981, 9.304, 13.303], [6.976, 14.268, 2.594], [5.33, 8.056, 1.741], [9.178, 1.899, 0.114], [2.789, 9.837, 2.806], [7.388, 13.576, 6.415], [0.626, 1.138, 7.505], [6.752, 4.568, 12.698], [12.173, 6.588, 9.56], [7.044, 10.207, 10.851], [1.15, 7.215, 8.084], [6.58, 10.609, 4.174], [5.092, 12.771, 8.99], [11.984, 11.036, 10.075], [14.173, 0.833, 3.659], [7.627, 1.41, 10.827], [6.958, 6.548, 9.3], [4.285, 8.646, 8.281], [2.588, 5.994, 1.836], [7.704, 7.344, 5.567], [4.704, 3.335, 3.356], [11.643, 9.023, 0.008], [12.499, 6.481, 5.626], [5.917, 3.891, 6.67], [9.732, 4.735, 7.266], [8.015, 10.06, 14.325], [3.871, 0.846, 6.319], [14.219, 0.003, 10.776], [0.793, 12.217, 5.054], [3.854, 4.94, 10.534], [3.296, 1.332, 10.165], [3.284, 13.127, 12.529], [9.56, 7.017, 12.338], [1.704, 11.713, 8.166], [12.731, 0.505, 14.138], [8.096, 3.679, 3.045], [10.457, 12.46, 1.374]]}}, "structure_relaxed_by_dft": {"cubic_cell_side_angstrom": 14.372, "positions_angstrom": {"As": [[2.518, 3.382, 9.183], [10.69, 14.116, 11.197], [12.732, 13.181, 12.302], [1.341, 7.382, 11.429], [14.088, 9.818, 10.235], [7.267, 13.315, 11.245], [0.721, 10.884, 12.228], [13.269, 7.781, 11.391], [0.262, 7.176, 4.601], [13.999, 8.832, 2.861], [1.222, 10.196, 6.507], [12.321, 10.038, 4.242], [9.21, 12.899, 12.72], [8.839, 12.71, 8.001]], "Ge": [[7.556, 5.562, 7.21], [7.352, 2.268, 12.985], [11.022, 1.488, 12.888], [10.154, 10.241, 1.285], [1.743, 11.981, 2.965]], "Sb": [[3.841, 12.749, 6.737], [1.702, 4.883, 12.234], [7.418, 7.386, 14.109], [9.484, 2.165, 7.568], [10.52, 3.761, 3.994], [3.864, 9.468, 5.952], [13.822, 2.451, 5.694], [12.092, 7.364, 1.81], [6.704, 1.919, 4.322], [13.645, 5.461, 7.75], [12.471, 12.544, 3.185], [5.718, 13.215, 13.522], [6.597, 6.264, 3.563], [11.136, 4.609, 0.166], [3.478, 6.218, 7.572], [3.279, 10.793, 11.345], [8.281, 12.723, 4.034], [9.459, 10.291, 11.929], [12.892, 0.033, 8.59], [2.454, 1.419, 3.501], [11.607, 9.867, 7.745], [1.38, 8.715, 13.768], [0.457, 4.944, 3.019], [3.788, 3.919, 0.921], [5.161, 10.596, 1.923], [8.664, 5.147, 10.911], [7.411, 10.383, 8.323], [5.313, 1.175, 8.593]], "Se": [[1.774, 2.341, 1.124], [11.773, 3.627, 12.203], [8.677, 6.654, 1.832], [10.308, 1.412, 5.153], [9.425, 8.718, 8.497], [5.366, 1.387, 13.911], [13.497, 5.86, 0.18], [11.708, 2.369, 8.901], [14.324, 12.145, 1.401], [3.527, 13.452, 2.596], [0.405, 3.615, 10.352], [1.572, 3.946, 5.284], [3.658, 7.05, 5.049], [10.162, 9.278, 3.478], [10.537, 11.894, 6.492], [11.904, 2.798, 1.989], [3.931, 9.192, 13.359], [7.0, 14.357, 2.514], [5.349, 7.988, 1.814], [9.196, 1.844, 0.063], [2.809, 9.855, 2.91], [7.28, 13.583, 6.337], [0.656, 1.145, 7.58], [6.771, 4.549, 12.672], [12.128, 6.657, 9.571], [7.004, 10.269, 10.925], [1.085, 7.243, 8.033], [6.68, 10.645, 4.039], [5.163, 12.913, 9.007], [12.002, 11.095, 10.05], [14.233, 0.814, 3.718], [7.66, 1.347, 10.828], [6.986, 6.473, 9.375], [4.233, 8.548, 8.423], [2.567, 5.997, 1.922], [7.82, 7.367, 5.631], [4.688, 3.43, 3.387], [11.783, 9.192, 14.319], [12.501, 6.574, 5.571], [6.02, 3.941, 6.62], [9.816, 4.727, 7.321], [8.07, 10.057, 14.336], [3.855, 0.973, 6.374], [14.28, 14.242, 10.762], [0.848, 12.259, 5.168], [3.74, 5.002, 10.577], [3.278, 1.35, 10.207], [3.31, 13.051, 12.642], [9.609, 6.998, 12.465], [1.877, 11.76, 8.242], [12.779, 0.473, 14.102], [8.095, 3.695, 2.992], [10.55, 12.548, 1.367]]}}, "run_times": ["melt and quench on a learned NEP in LAMMPS, and an anneal on PET-MAD-S 1.6, 6 runs (100 atoms): 874 to 1,175 s each on 4 vCPUs (AMD EPYC).", "r²SCAN+rVV10 relaxation in VASP, 6 runs (100 atoms): 441 to 1,930 s each on 16 vCPUs (AMD EPYC).", "r²SCAN response to a field in VASP, 4 runs (100 atoms): 1,146 to 3,400 s each on 16 vCPUs (AMD EPYC, Intel Xeon).", "r²SCAN+rVV10 force constants in VASP, 4 runs (100 atoms): 592 to 927 s each on 16 vCPUs (AMD EPYC).", "r²SCAN+rVV10 elastic constants in VASP, 6 runs (100 atoms): 591 to 1,546 s each on 16 vCPUs (AMD EPYC).", "HSE06 levels in VASP, 4 runs (100 atoms): 202 to 515 s each on 16 vCPUs (AMD EPYC, Intel Xeon).", "r²SCAN optical spectrum in VASP, 4 runs (100 atoms): 394 to 771 s each on 16 vCPUs (AMD EPYC, Intel Xeon)."]}